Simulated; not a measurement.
{"property": "XPS core-level shifts at a defect", "host": "wurtzite GaN", "formula": "GaN", "space_group": "P6_3mc", "defect": "In on a site of Ga next to an interstitial Li", "symbol": "In_Ga–Li_i(+1)", "charge": 1, "series": ["Core-level shifts of Li in wurtzite GaN", "Core-level shifts of In in wurtzite GaN", "Core-level shifts of the host's atoms around a guest on a site of Ga next to an interstitial Li in wurtzite GaN"], "method": "Every value is calculated by DFT, and not measured, in the plane-wave PAW program VASP 6.6.1. The cell has 156 sites, on a lattice from r²SCAN in our DFT code, with one mean-value k-point, a cutoff of 410 eV, a finer grid for the density than usual and the PAW files Ga_d_GW, In_d, Li_GW and N. The start is the lowest state of this charge in an earlier search of many sites, shapes and spins, in r²SCAN and HSE06. Its relaxation is in the meta-GGA r²SCAN, as a closed shell. That state's bonds, charges and core levels are used to choose at most three atoms, within 5.5 Å of the defect. On that structure, r²SCAN, the screened hybrid HSE06 and the GGA PBEsol give each one's binding energy as the difference of two total energies (ΔSCF), without and with a whole core hole. Its electron leaves the cell, the valence electrons relax, and the atoms and the other core electrons are held. The hole has no spin, and there is no spin–orbit coupling. Such an energy holds a constant of the PAW file, so only its shift is given, from a reference in the same supercell. Our own code aligns each cell with the perfect one by its far atoms' core levels, and takes out the potential of a charged defect's images, as Kumagai and Oba's point charges (Phys. Rev. B 89, 195205) in the crystal's calculated static permittivity. Bader charges are from critic2, with the smooth valence density summed in the whole density's basins, so they can differ from all-electron ones. The warm-ups start from neutral atoms' density, which in a charged cell draws a harmless warning from VASP's mixer (BRMIX).", "definitions": "A positive shift is to a higher binding energy. It's that between two peaks of one sample, with one Fermi level, in the limit of few defects. A defect that moves the Fermi level also moves all the peaks together, which isn't counted. A charged defect's own potential is counted, with no screening by free carriers or by a nearby defect of the other sign. The initial-state part is from the Kohn–Sham core level in the ground state, and the screening part is the rest, which is negative where the electrons screen the hole better than at the reference. The final state is the one that an SCF with a closed shell reached, and there are no satellites, widths or intensities. Few atoms lie beside a dilute defect, so a shift doesn't show that its peak could be seen. A small v is a vacancy.", "lab_check": "This method missed its lab check, whose mark was a mean miss of 25%. On 36 shifts of a host's atom with one or two known bonds changed, r²SCAN's mean miss was 0.63 eV, or 56% of the measured shifts' mean size (59% in HSE06 and 52% in PBEsol). Of the 34 that were measured at 0.3 eV or more, it gave 33 the right sign and 1 almost no shift, but it gave the smaller shift of Si–H in silicon the wrong sign. All are lines of O, C, Si, Ge or As, so no metal's line was checked, and none was measured at a lone defect in a bulk crystal. They are of the same bond at a surface, at an interface or in a film, where its strain, screening and charge differ. Our shift was too large in 13 of the 14 where our defect was charged (mostly O–H), and too small in 15 of the 22 where it was neutral. On 6 shifts between two forms of a guest, mostly in heavily doped or implanted samples, r²SCAN's mean miss was 2.55 eV (89%), with every sign right. Most of that miss is from two shifts in SiO₂ between forms of opposite charge, which it made about 2.5 times too large.", "known_error": "In our tests in r²SCAN, a cell about twice as large moved 35 shifts at 16 charged defects by a mean 0.02 eV (1.5% of their mean size) and at most 0.08, and 12 shifts at 6 neutral ones by a mean 0.04 eV (6%) and at most 0.15, at a deep defect in silicon. A cutoff of 600 eV with harder PAW files for the light elements moved 20 shifts by a mean 0.01 eV (0.7%). Like atoms' core levels in the perfect cells differ by up to 0.04 eV, and mostly by under 0.01, so a shift of under 0.1 eV means little. Searching 61 defects again, with three times the random moves, found a lower state at 7 of their 183 stable charges (4%).", "lines": [{"line": "Li 1s", "atom": "Li1", "which": "the defect's own Li", "neighbours_in_r²SCAN": "3 N at 1.89 to 1.95 Å and 6 Ga at 2.29 to 2.43 Å", "Bader_charge_in_r²SCAN_e": 0.81, "against": "the line of Li_Ga(-2) in the same crystal", "shift_eV": {"r²SCAN": 3.75, "HSE06": 3.79, "PBEsol": 3.55}, "agreement_between_methods": "The three methods agree on the sign. They span 0.24 eV, or 6% of their mean size.", "parts_in_r²SCAN_eV": {"initial_state": 4.23, "screening": -0.48}, "alignment_and_images_included_in_r²SCAN_eV": 1.15, "reference_sites_in_r²SCAN": [{"neighbours": "4 N at 2.03 to 2.04 Å", "Bader_charge_e": 0.83}]}, {"line": "In 3d", "atom": "In2", "which": "the defect's own In", "neighbours_in_r²SCAN": "4 N at 2.10 to 2.12 Å", "Bader_charge_in_r²SCAN_e": 1.56, "against": "the line of In_Ga(0) in the same crystal", "shift_eV": {"r²SCAN": 0.41, "HSE06": 0.41, "PBEsol": 0.4}, "agreement_between_methods": "The three methods agree on the sign. They span 0.01 eV, or 2% of their mean size.", "parts_in_r²SCAN_eV": {"initial_state": 0.39, "screening": 0.02}, "alignment_and_images_included_in_r²SCAN_eV": 0.32, "reference_sites_in_r²SCAN": [{"neighbours": "4 N at 2.10 to 2.11 Å", "Bader_charge_e": 1.55}]}, {"line": "N 1s", "atom": "N3", "which": "the N whose bonds the defect changes most, or one of several such, which is on or near a site of its own, 1.9 Å from the nearest part of the defect", "neighbours_in_r²SCAN": "1 Li at 1.89 Å, 3 Ga at 1.97 to 1.99 Å and 1 In at 2.12 Å", "Bader_charge_in_r²SCAN_e": -1.65, "against": "the line of N in the perfect crystal", "shift_eV": {"r²SCAN": 0.4, "HSE06": 0.43, "PBEsol": 0.39}, "agreement_between_methods": "The three methods agree on the sign. They span 0.04 eV, or 10% of their mean size.", "parts_in_r²SCAN_eV": {"initial_state": 0.46, "screening": -0.06}, "alignment_and_images_included_in_r²SCAN_eV": 0.41, "reference_sites_in_r²SCAN": [{"neighbours": "4 Ga at 1.95 Å", "Bader_charge_e": -1.61}]}], "structure_in_r²SCAN": {"shape": "One Li lies between the sites, with 3 N at 1.89 to 1.95 Å and 6 Ga at 2.29 to 2.43 Å. One In lies on a 4-fold site of Ga, with 4 N at 2.10 to 2.12 Å. Those two atoms are 4.01 Å apart.", "largest_force_eV_per_Å": 0.02, "triplet_above_the_closed_shell_at_this_structure_and_k_point_eV": 3.11, "nearest_and_most_shifted_atoms": {"columns": "atom, x, y and z (Å from the defect's middle), Bader charge (e), and initial-state shift (eV; Ga 2p, In 3d, Li 1s and N 1s) from its own site in the perfect crystal, or for one of the defect's own atoms from its reference", "rows": ["Li1 -1.626 0.937 -0.705 +0.81 +4.23", "In2 1.626 -0.937 0.705 +1.56 +0.39", "N3 -0.111 0.064 0.010 -1.65 +0.46", "N4 -3.160 0.006 0.048 -1.66 +0.58", "N5 -1.583 2.730 0.050 -1.66 +0.57", "N6 1.616 -2.924 0.018 -1.60 +0.18", "N7 3.346 0.062 0.023 -1.60 +0.19", "N8 1.621 -0.934 2.815 -1.60 +0.22", "Ga9 -3.253 -0.072 -1.960 +1.57 +0.69", "Ga10 -1.560 2.853 -1.959 +1.57 +0.69", "Ga11 0.086 -0.047 -1.971 +1.58 +0.67", "Ga12 -3.232 1.867 0.773 +1.58 +0.61", "Ga13 -1.599 -0.995 0.757 +1.59 +0.59", "Ga14 0.066 1.882 0.761 +1.59 +0.58", "N15 -3.136 1.814 -2.497 -1.62 +0.54", "N16 -1.577 -0.923 -2.514 -1.62 +0.52"]}, "references": {"In_Ga(0)": "One In lies on a 4-fold site of Ga, with 4 N at 2.10 to 2.11 Å.", "Li_Ga(-2)": "One Li lies on a 4-fold site of Ga, with 4 N at 2.03 to 2.04 Å."}, "primitive_cell_Å": ["3.1839 0.0000 0.0000", "-1.5920 2.7574 0.0000", "0.0000 0.0000 5.1846"], "supercell_matrix": [[3, -1, 1], [-2, -3, 2], [1, -2, -2]], "nearest_image_Å": 12.6}, "run_times": ["r²SCAN relaxation in VASP, with core levels and a triplet's single point, 3 runs (156 to 157 atoms): 978 to 3,023 s each on 16 vCPUs (AMD EPYC, Intel Xeon).", "r²SCAN relaxation of the perfect cell in VASP, with core levels (156 atoms): 701 s on 16 vCPUs (AMD EPYC).", "r²SCAN single point in VASP, and its Bader charges in critic2, 4 runs (156 to 157 atoms): 394 to 605 s each on 16 vCPUs (AMD EPYC, Intel Xeon).", "r²SCAN single points without a core hole and with each, in VASP, from a semilocal warm-up, 4 runs (156 to 157 atoms): 970 to 4,715 s each on 16 vCPUs (AMD EPYC, Intel Xeon).", "HSE06 single point without a core hole, in VASP, from a semilocal warm-up, 4 runs (156 to 157 atoms): 1,789 to 3,034 s each on 16 vCPUs (AMD EPYC).", "HSE06 single point with a core hole, in VASP, from a semilocal warm-up, 6 runs (156 to 157 atoms): 1,786 to 3,708 s each on 16 vCPUs (AMD EPYC, Intel Xeon).", "PBEsol single points without a core hole and with each, in VASP, from a semilocal warm-up, 4 runs (156 to 157 atoms): 486 to 1,298 s each on 16 vCPUs (AMD EPYC).", "PBEsol single point without a core hole, in VASP, from a semilocal warm-up (156 atoms): 181 s on 16 vCPUs (Intel Xeon)."]}